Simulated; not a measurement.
{"formula": "NaP15", "space_group": "P-1", "property": "point defect", "of": {"defect": "C on P's site", "site": ["P", "2i", 0.0221, 0.4446, 0.3361]}, "method": {"name": "HSE06 supercell at one k-point, with the atoms held where r²SCAN+rVV10 left them after a search in PBEsol, and corrected for its size", "program": "VASP 6.6.1, with our DFT code for the band gap and the permittivities, and pydefect 0.10.1 for the correction"}, "notes": ["Only the nearest neighbours are listed, so longer bonds may be left out.", "The remaining notes are on the crystal's structure and ground state.", "The gap in r²SCAN+rVV10 is typically 20 to 30% too narrow, by our tests."], "structure": {"cell": {"a": 6.965, "b": 9.101, "c": 11.546, "alpha": 92.58, "beta": 100.03, "gamma": 106.96}, "sites": [["Na", "2i", 0.2109, 0.2113, 0.4985], ["P", "2i", 0.0122, 0.3392, 0.9037], ["P", "2i", 0.0221, 0.4446, 0.3361], ["P", "2i", 0.0193, 0.9013, 0.1614], ["P", "2i", 0.1073, 0.9133, 0.3515], ["P", "2i", 0.1054, 0.758, 0.7959], ["P", "2i", 0.2147, 0.5945, 0.2312], ["P", "2i", 0.2582, 0.4796, 0.6703], ["P", "2i", 0.2859, 0.8635, 0.6662], ["P", "2i", 0.3074, 0.9883, 0.0942], ["P", "2i", 0.3119, 0.4533, 0.8631], ["P", "2i", 0.3382, 0.6885, 0.9326], ["P", "2i", 0.3487, 0.8082, 0.3556], ["P", "2i", 0.3765, 0.2377, 0.1354], ["P", "2i", 0.4656, 0.0804, 0.7726], ["P", "2i", 0.4937, 0.7152, 0.6716]], "relaxed_in": "r²SCAN+rVV10", "starting_structure": "a calculated one from the Materials Project"}, "values": {"host_band_gap_eV": 2.04, "stable_charges": [0, -1], "transition_levels": [{"charges": "0/-1", "above_valence_band_eV": 0.51, "below_conduction_band_eV": 1.54}]}, "ground_state": {"method": "r²SCAN+rVV10", "program": "our DFT code", "energy_above_hull_meV_per_atom": 0, "magnetic_order": "none"}, "notes_on_the_results": {"notes": ["Charges from +1 to −1 were calculated, in a supercell of 64 atoms whose images lie 9.7 Å apart. There, at one mean-value k-point, away from Γ, VASP relaxed ten defect structures with PBEsol, and then, with r²SCAN+rVV10, the best at each charge that the defect held. A relaxation stops, often at its first step in the second functional, once it is predicted to gain under 4 meV more in the first or 8 meV in the second, and that gain is counted. One that runs out of steps may have up to 50 meV left. The size correction (after Kumagai and Oba) uses a static permittivity of 7.7 to 11.4 by axis. Of three sites it is on the one that is lowest at a charge of −1, by 0.38 and 0.81 eV in PBEsol. Its other charges were started only there, and on another site its levels may differ. Of the 15 sites that P has, only three were calculated.", "VASP then ran HSE06 on three of the defect's structures and on the perfect cell, with the atoms held. Those are the states that were stable in r²SCAN or might become so, and the hybrid hasn't tested any other charge. The valence-band top is the perfect cell's highest level, moved by r²SCAN's step from its k-point to the true top, and the gap of 2.0 eV is HSE06's by our DFT code.", "As the Fermi level rises through the gap, the defect's charge goes from 0 to −1. (0/−1) lies 0.51 eV above the valence-band top and 1.54 eV below the conduction-band bottom. No positive state was found to be stable in the gap (though the crossing (+1/0) lies only 0.17 eV inside the valence band).", "Counting from the valence-band top, the study from r²SCAN+rVV10's energies, in the same gap, has (+1/0) at 0.06 eV; (0/−1) at 0.59 eV.", "At a charge of −1, it has 3 P at 1.80 Å, where P had 3 P at 2.19 to 2.24 Å, and lies 0.3 Å off the site. At a charge of 0, with one unpaired electron and 46% of the atoms' spin on one P, it has 3 P at 1.80 Å, where P had 3 P at 2.19 to 2.24 Å, and lies 0.3 Å off the site."], "on_the_method": {"known_error": "Only two deep acceptors' levels were checked, which were 0.06 and 0.13 eV deeper than measured."}}, "run_times": {"this_property": ["Our DFT code, r²SCAN single point, 2 runs (32 atoms): 8 s (18 k-points) and 24 s (72 k-points) on 16 vCPUs (AMD EPYC).", "Our DFT code, r²SCAN single point with band energies, 3 runs (32 atoms, 18 k-points): from 15 s (bands at 30 k-points) to 31 s (bands at 96 k-points) on 16 vCPUs (AMD EPYC), summing to 71 s.", "Our DFT code, HSE06 single point with band energies (32 atoms, 18 k-points, bands at 5 k-points): 4.5 min on 32 vCPUs (Intel Xeon).", "Our DFT code, r²SCAN single point with band energies (32 atoms, 30 k-points, bands at 4 k-points): 16 s on 16 vCPUs (Intel Xeon).", "Our DFT code, r²SCAN DFPT Γ-point phonons, permittivity and Born charges with their ground state (32 atoms, 24 k-points, further k-points of its own for the field's response): 4.3 min on 16 vCPUs (Intel Xeon).", "pydefect, finite-size charge corrections, 11 runs: 2 to 3 s each on 4 vCPUs (AMD EPYC), summing to 28 s.", "Its runs, timed or not, include those on the perfect crystal, and the semilocal search for the defect's structures."]}}